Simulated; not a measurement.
{"title": "COF₂ breaking its C–F bond, on bare tetragonal SrTiO₃(001), SrO-ended", "sort": "an etchant's dissociation", "process": "chemical etching, by neutral molecules or atoms in a vacuum, with no ions, light or solvent", "equation": "the surface + COF₂(g) → COF (on 1 O and 2 Sr) + F (on 3 Sr and 1 Ti), with the surface's Ti57–O89, Sr83–O89 and Sr86–O89 parted, where F99 has taken O89's site", "notation": "A star marks an atom that is bound to the rest of the solid, a dot a dangling bond, and (g) one molecule or atom in the gas.", "surface": "bare tetragonal SrTiO₃(001), SrO-ended.", "molecules": ["COF₂, carbonyl fluoride"], "series": [{"series": "A molecule breaks one of its bonds on a bare surface (the surface: bare tetragonal SrTiO₃(001), SrO-ended)", "what_changes": "the etchant", "here": "COF₂"}, {"series": "A molecule breaks one of its bonds on a bare surface (the etchant: COF₂)", "what_changes": "the surface and its site", "here": "bare tetragonal SrTiO₃(001), SrO-ended"}], "method": {"slab": "The slab was cut from the bulk crystal, with 5 planes, of which the lowest 2 are held. Its back is bare and relaxed. For this record DFT relaxed all but the 40 held atoms of the slab's 96 (Sr₂₄Ti₁₆O₅₆), in a periodic cell of 11.00 by 11.00 Å at 90° (1.21 nm²) that is 25 Å high.", "dft": "Plane-wave PAW DFT, with a cutoff of 570 eV (around which the plane waves fade out), a 2×2 mesh of k-points shifted from Γ by 0.5 and 0.5 of a step, Gaussian smearing of 0.01 eV and a dipole correction. Each gas is one molecule in a box, at the same cutoff. Structures were converged on r²SCAN+rVV10's own forces, to 0.03 eV/Å unless a doubt says otherwise, by our optimiser, in which a learned potential only chooses the next point. Each energy is then a single point with a search for lower electronic states, magnetic ones included. The values in HSE06-D3(BJ), rev-vdW-DF2, RPBE and ωB97M-V are such single points on r²SCAN+rVV10's structures, and not those methods' own minima or saddles. RPBE has no dispersion term, so can put a state that dispersion binds, as it does a large adsorbed molecule, far too high.", "search": "Paths were searched with the potential PET-MAD (PET-MAD-S 1.6, learned from r²SCAN without spin), with D3(BJ) added. From 1 choice of reacting atoms it relaxed 80 poses with the bonds half made, tried to climb from 16 of them to saddles, and drove the bonds from 10 other starts, and found 9 paths, repeats included. One of the lowest paths was then tried in DFT. A lower path, or another reaction altogether, may exist. Any barrier between the gas and the path's start wasn't searched for in DFT. Beside those counts, a second search from 33 new starts, with another learned potential, offered DFT one further path. The lowest product was sought from poses of the whole gas, and then by 626 relaxations in another learned potential, with the fragments set down at random sites or as in like cases' products. DFT relaxed 4 of the forms that those searches gave. The times that are listed leave out those searches' runs on the potentials.", "zero_point_terms": "They are harmonic, from the vibrations of 10 atoms at and around the reacting bonds, with all the others held.", "warnings": "The optimiser's points go through the program's interface for dynamics, which can warn of a trajectory's energy whenever the search jumps to an unrelated structure. A real change of electronic state at a given structure shows against its single point, and is then listed as a doubt."}, "known_errors": ["This sort of step hasn't been checked against measurements. Where 17 saddles from the same search were set against experiments, mostly for small molecules on silicon and metals, r²SCAN+rVV10's energy from the gas was off by 0.38 eV on average (70% of their mean size), and too low in 16.", "In a random 44 steps with a whole barrier, a harder search from another seed moved that by a mean 0.04 eV (3%), and lowered no highest saddle by over 0.05 eV, but in two it found only a barrier 0.3 or 0.5 eV (5 or 48%) higher. Of eight with a partial or stray path, it lowered one by 1.05 eV (75% of those barriers' mean). Of 11 with no barrier, it gave a saddle in one. ", "Energies are electronic ones, extrapolated to no smearing, with no zero-point, thermal or entropy terms and no spin–orbit coupling. They hold for this slab and coverage, and the slab's size wasn't varied for this case."], "doubts": ["This slab is the plain cut of the crystal's low-temperature form, and leaves out any reconstruction of the real face."], "reacting_bonds": {"mechanism_searched": "One C–F bond parts. The halves were drawn towards open atoms of the surface, but are free to end anywhere, or to part further.", "site_and_mechanism": "with F drawn to Sr and C to O", "bonds_to_break": ["F99–C97"], "pairs_that_the_search_drew_together": ["Sr81–F99", "O89–C97"]}, "outcome": "No barrier was found along this path. DFT followed it downhill to the reacted state. It starts 0.20 eV below the reactants apart, with the gas's nearest atom 3.7 Å from one of the surface's. The lowest product found with no other bond of the gas parted, no halogen in an anion's site and no new bond between anions is COF (on 1 O and 3 Sr) + F (on 2 Sr).", "values": [{"quantity": "barrier from the path's start to its end", "definition": "No saddle was found, in r²SCAN+rVV10. The other methods didn't test that.", "eV": {"r²SCAN+rVV10": 0.0}}, {"quantity": "reaction energy", "definition": "The energy of the path's end less that of the reactants apart. It's negative where the step releases energy. The product is the minimum in which this path ends, and may not be the lowest.", "eV": {"r²SCAN+rVV10": -4.07, "HSE06-D3(BJ)": -3.94, "rev-vdW-DF2": -3.79, "RPBE": -3.43, "ωB97M-V": -4.05}, "agreement": "The slab's 4 methods with dispersion agree on the sign, and span 0.28 eV, or 7% of r²SCAN+rVV10's value. RPBE, without dispersion, has the same sign as r²SCAN+rVV10.", "zero_point_term_to_add_eV": {"r²SCAN+rVV10": 0.03}}, {"quantity": "reaction energy to the lowest product found, with no further reaction", "definition": "The energy of the same bond's splitting, to the lowest product of a separate search over sites and conformers, which a learned potential proposed and DFT relaxed. No path to that product was calculated. This case's series take this value. In it C97 is bonded to O98, O93, F100, Sr81 and Sr87; F99 is bonded to Sr84 and Sr87. The lowest product also has Ti61–O93, Sr82–O93 and Sr87–O93 parted, which its energy includes. The path's own product is lower, but has reacted further.", "eV": {"r²SCAN+rVV10": -3.52, "HSE06-D3(BJ)": -3.47, "rev-vdW-DF2": -3.36, "RPBE": -3.14, "ωB97M-V": -3.42}, "agreement": "The slab's 4 methods with dispersion agree on the sign, and span 0.16 eV, or 5% of r²SCAN+rVV10's value. RPBE, without dispersion, has the same sign as r²SCAN+rVV10."}], "states": {"about": "All of these are r²SCAN+rVV10's, unless a key names another method. An atom's number is its place in the cell, and a bonded neighbour is any atom within about 1.3 times the sum of the covalent radii, which at a saddle can be a mere contact. Energies count from the surface before the step, with any arriving gas far away. Stiff vibrations are the harmonic ones above 1300 cm⁻¹, of the atoms around the reacting bonds alone. A slab's gap and edges are those of the whole thin slab at its k-points, surface states and underside included, so they aren't the material's own. Those points omit Γ, so they can overstate even the slab's gap, and serve only to compare states. Where a molecule has no bound empty level, its LUMO is a state of its box. The dipole is the whole cell's, and is positive where its positive end is on top.", "in_order": [{"state": "the surface before the step", "is": "a minimum", "bonded_neighbours_Å": {"Sr81": "8 O at 2.56 to 2.76", "O89": "Ti57 1.92, Sr83 2.75, Sr86 2.76, Sr85 2.76, Sr81 2.76"}, "bader_charges_e": {"Sr81": 1.61, "O89": -1.39}, "gap_eV": {"r²SCAN+rVV10": 2.74, "HSE06-D3(BJ)": 3.88}, "band_edges_from_the_vacuum_eV": {"r²SCAN+rVV10": {"highest_filled": -4.13, "lowest_empty": -1.4}, "HSE06-D3(BJ)": {"highest_filled": -4.77, "lowest_empty": -0.89}}, "dipole_e_Å": 0.0}, {"state": "the arriving gas", "is": "a molecule of COF₂", "lengths_Å": {"F99–C97": 1.32}, "stiff_vibrations_per_cm": [1957], "bonded_neighbours_Å": {"C97": "O98 1.17, F100 1.32, F99 1.32", "F99": "C97 1.32"}, "bader_charges_e": {"C97": 2.49, "F99": -0.65}, "homo_lumo_gap_eV": {"r²SCAN+rVV10": 7.52, "HSE06-D3(BJ)": 9.08}}, {"state": "the path's start", "is": "no minimum, but the point from which DFT's free relaxation began, as the potential's search placed it", "energy_eV": -0.2, "lengths_Å": {"F99–C97": 1.32, "Sr81–F99": 5.05, "O89–C97": 3.72}}, {"state": "the path's end", "is": "a minimum", "energy_eV": -4.07, "lengths_Å": {"F99–C97": 2.36, "Sr81–F99": 2.81, "O89–C97": 1.24}, "stiff_vibrations_per_cm": [1333, 1744], "bonded_neighbours_Å": {"Sr81": "8 O at 2.50 to 2.89, F99 2.81", "O89": "C97 1.24, Sr85 2.74, Sr81 2.75", "C97": "O98 1.24, O89 1.24, F100 1.39, Sr85 3.00", "F99": "Ti57 2.13, Sr86 2.45, Sr83 2.74, Sr81 2.81"}, "bader_charges_e": {"Sr81": 1.65, "O89": -1.32, "C97": 2.4, "F99": -0.84, "sum over the atoms from the gas": -0.44}, "gap_eV": {"r²SCAN+rVV10": 2.74, "HSE06-D3(BJ)": 3.88}, "dipole_e_Å": -0.66, "other_bonds_since_the_reactants": "Ti57–F99, Sr83–O98, Sr83–F99, Sr85–C97, Sr85–O98 and Sr86–F99 formed, and Ti57–O89, Sr83–O89 and Sr86–O89 parted"}]}, "structures": {"about": "Positions in Å of the reacting groups and the atoms that hold them, with the vacuum along +z. The minima and saddles are r²SCAN+rVV10's. The slab is periodic in its plane, so two bonded atoms may be printed a cell apart.", "the path's start": "Ti57 11.01 0.00 11.92; Sr81 13.77 -0.01 13.65; Sr83 8.26 0.00 13.65; Sr85 11.01 2.75 13.66; Sr86 11.00 -2.76 13.65; O89 11.01 -0.02 13.86; C97 11.56 0.10 17.54; O98 11.01 1.13 17.54; F99 11.01 -1.08 17.74; F100 12.86 -0.10 17.37", "the path's end": "Ti57 11.01 -0.01 11.76; Sr81 13.78 0.00 13.80; Sr83 8.29 0.03 13.77; Sr85 11.04 2.82 13.82; Sr86 11.03 -2.86 13.68; O89 12.14 1.15 15.69; C97 11.01 0.70 15.94; O98 9.89 1.16 15.69; F99 11.00 -0.42 13.85; F100 11.01 -0.53 16.59"}, "run_times": ["search for the step's paths with the learned potential PET-MAD and D3(BJ) (100 atoms): 549 s on 16 vCPUs (Intel Xeon).", "starts for a second search with the learned potential PET-MAD and D3(BJ) (100 atoms): 289 s on 8 vCPUs (Intel Xeon).", "searches for saddles and their ends with a learned potential, and not DFT (100 atoms): 36 s on one shared H100.", "single points on a second search's paths with the learned potential PET-MAD and D3(BJ) (100 atoms): 113 s on 4 vCPUs (AMD EPYC).", "r²SCAN+rVV10 relaxation, with the learned potential PET-MAD choosing the steps, 5 runs (96 to 100 atoms): 88 to 165 s each on 16 vCPUs (AMD EPYC 9755, Intel Xeon 6975P-C).", "r²SCAN+rVV10 single point, with a search for lower electronic states, 7 runs (96 to 100 atoms): 232 to 397 s each on 16 vCPUs (AMD EPYC, AMD EPYC 9755, Intel Xeon 6975P-C).", "r²SCAN+rVV10 relaxation of a molecule in the DFT code, with the learned potential PET-MAD choosing the steps (4 atoms): 18 s on 8 vCPUs (AMD EPYC).", "r²SCAN+rVV10 single point of a molecule in the DFT code, with a search for lower electronic states (4 atoms): 19 s on 8 vCPUs (AMD EPYC).", "r²SCAN+rVV10 search for saddles and their ends in the DFT code, with the learned potential PET-MAD choosing the steps (100 atoms): 9,118 s on 16 vCPUs (Intel Xeon).", "rev-vdW-DF2 single point, with a search for lower electronic states, 3 runs (96 to 100 atoms): 112 to 233 s each on 16 vCPUs (AMD EPYC, AMD EPYC 9755).", "RPBE single point, with a search for lower electronic states, 3 runs (96 to 100 atoms): 116 to 294 s each on 16 vCPUs (AMD EPYC, AMD EPYC 9755, Intel Xeon).", "HSE06-D3(BJ) single point, with a search for lower electronic states, 2 runs (100 atoms): 31 to 32 s each on one H100.", "ωB97M-V single point, with a search for lower electronic states, 2 runs (100 atoms): 93 to 103 s each on one H100.", "rev-vdW-DF2 single point of a molecule in the DFT code, with a search for lower electronic states (4 atoms): 10 s on 8 vCPUs (AMD EPYC).", "RPBE single point of a molecule in the DFT code, with a search for lower electronic states (4 atoms): 6 s on 8 vCPUs (AMD EPYC).", "HSE06-D3(BJ) single point of a molecule in the DFT code, with a search for lower electronic states (4 atoms): 17 s on 8 vCPUs (AMD EPYC).", "ωB97M-V single point of a molecule in the DFT code, with a search for lower electronic states (4 atoms): 43 s on 8 vCPUs (AMD EPYC).", "HSE06-D3(BJ) single point, with a search for lower electronic states (96 atoms): 1,374 s on 16 vCPUs (AMD EPYC).", "a run of the DFT code that needed more memory (96 atoms): 5,654 s on 16 vCPUs (Intel Xeon).", "ωB97M-V single point, with a search for lower electronic states (96 atoms): 2,396 s on 32 vCPUs (Intel Xeon).", "r²SCAN+rVV10 force constants by finite differences in the DFT code, 2 runs (96 to 100 atoms): 1,086 to 2,033 s each on 16 vCPUs (AMD EPYC 9755, Intel Xeon).", "r²SCAN+rVV10 force constants by finite differences in the DFT code (4 atoms): 56 s on 8 vCPUs (AMD EPYC)."]}